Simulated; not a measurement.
{"formula": "HfTeSe", "space_group": "P3m1", "property": "plasma frequency and Fermi velocity", "method": {"name": "r²SCAN+rVV10", "program": "The DFT code and BoltzTraP2 26.3.1", "known_error": "In our tests on 28 metals, its plasma frequencies missed the measured ones by 13% in the median and were mostly too high, most of all in the magnets Fe and FeSn, at 1.7 and 2.6 times the measured."}, "notes": ["BoltzTraP2 interpolated the bands from 2118 irreducible k-points. The sums over the Fermi surface are at 300 K, without spin–orbit coupling. The plasma frequency is Drude's, unscreened. All electrons are taken to have one mean free path λ, which isn't calculated. Correlations that make electrons heavier are left out."], "caution": "Some of these results are doubtful; see the notes after them.", "structure": {"cell": {"a": 3.865, "c": 6.508}, "sites": [["Hf", "1a", 0, 0, 0], ["Te", "1b", "1/3", "2/3", 0.2807], ["Se", "1c", "2/3", "1/3", 0.775]], "relaxed_in": "r²SCAN+rVV10", "starting_structure": "a calculated one from the Materials Project"}, "values": {"plasma_frequency_eV": 0.3, "rms_fermi_velocity_1e5_m_per_s": 2.26, "resistivity_times_mean_free_path_1e-16_ohm_m2": null, "lowest_plasma_frequency_eV": 0.12, "highest_plasma_frequency_eV": 0.36, "resistivity_times_mean_free_path_along_best_axis_1e-16_ohm_m2": null, "resistivity_times_mean_free_path_along_worst_axis_1e-16_ohm_m2": null}, "ground_state": {"method": "r²SCAN+rVV10", "program": "dft", "energy_above_hull_meV_per_atom": 8, "magnetic_order": "none"}, "notes_on_the_results": {"notes": ["The plasma frequency is 0.36 eV in the ab plane and 0.12 along c, with a root mean square of 0.30. On their own k-mesh, these sums have 0.019 states per eV and atom at the Fermi level.", "The resistivity times λ is 1000 × 10⁻¹⁶ Ω m² in the ab plane and 5100 along c, with a harmonic mean of 1400. A product of over 999 isn't given as a value, since it is only rough, and the k-mesh's noise can make it far too low.", "A plasma frequency under 0.2 eV may be mostly the k-mesh's noise.", "In this method it has few carriers, whose number rests on a slight overlap of the bands, so these figures are only rough.", "The remaining notes are on the crystal's structure and ground state.", "The ground state's bands, in r²SCAN+rVV10, touch or overlap only slightly, and that functional can close a real gap.", "Spin–orbit coupling takes the ground state's density of states at the Fermi level from 0.03 to 0.10 per eV per atom."]}, "run_times": {"this_property": ["r²SCAN+rVV10 single point with band energies, 7 runs (3 atoms, 600 k-points): from 9 s (bands at 107 k-points) to 53 s (bands at 2,118 k-points) on 4 vCPUs, summing to 2.6 min.", "BoltzTraP2, band interpolation and Boltzmann transport, 4 runs (3 atoms, 3 bands): from 3 s (107 irreducible k-points) to 24 s (2,118 irreducible k-points) on 4 vCPUs (Intel Xeon), summing to 35 s.", "Together these used 13 vCPU-minutes."]}}